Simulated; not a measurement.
{"formula": "Rb3Pm2ScTe6", "space_group": "C2/m", "property": "band gap", "method": {"name": "HSE06, without phonons or spin–orbit coupling", "program": "our DFT code", "known_error": "In our tests on six semiconductors with 4f electrons in the core, HSE06's gap was narrower than the measured one, mostly an edge of absorption, by 0.35 eV on average and by up to 0.6."}, "notes": ["Spin–orbit coupling, which is left out, may narrow this gap.", "In our tests on 257 tellurides, it took 0.2 eV off the gap in the median, and up to 0.6.", "HSE06's band edges were sought on its k-mesh, at points where the ground state's bands lie at or near their edges, and where its own levels pointed to a narrower gap. So a place that symmetry doesn't fix is usually taken from those bands, and is only rough.", "Real 4f levels can lie within the gap, and absorb light below it.", "The gap with spin–orbit coupling isn't calculated, since our PAW files with 4f electrons in the core are only scalar-relativistic.", "Coordinates of k are in the reciprocal axes of the conventional cell.", "The remaining notes are on the crystal's structure and ground state.", "Pm is calculated as trivalent, with its 4f electrons held in the core, so their moment and levels are left out. Its PAW file is pslibrary's, regenerated with an added f projector that was set by agreement with VASP."], "structure": {"cell": {"a": 7.781, "b": 13.477, "c": 8.82, "beta": 107.14}, "sites": [["Rb", "2a", 0, 0, 0], ["Rb", "4g", 0, 0.3276, 0], ["Pm", "4h", 0, 0.1659, 0.5], ["Sc", "2d", 0, 0.5, 0.5], ["Te", "4i", 0.2512, 0, 0.7031], ["Te", "8j", 0.2251, 0.3415, 0.7006]], "relaxed_in": "r²SCAN+rVV10", "starting_structure": "a calculated one from the Alexandria database"}, "values": {"band_gap_eV": 1.8, "gap_type": "indirect", "valence_top_at": "Γ", "conduction_bottom_at": "zone-boundary point k = (0, 1, 0)", "least_direct_gap_eV": 2.44, "least_direct_gap_at": "near k = (0, 0.89, 0)", "band_gap_with_spin_orbit_eV": null}, "ground_state": {"method": "r²SCAN+rVV10", "program": "our DFT code", "energy_above_hull_meV_per_atom": 11, "band_gap_eV": 1.39, "magnetic_order_without_4f_moments": "none"}, "run_times": {"this_property": ["Our DFT code, HSE06 single point with band energies (12 atoms, 36 k-points, bands at 7 k-points): 2.9 min on 32 vCPUs (Intel Xeon)."]}}